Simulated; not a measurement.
{"material": "amorphous Zr₀.₇Ta₀.₃O₂.₁₅ on Si₃Ge", "family": "amorphous insulators on silicon, germanium and other cubic channels", "design": {"channel": "Si3Ge", "host": "Zr", "guest": "Ta", "share": 0.3, "nitrogen": 0}, "what": "one periodic stack of amorphous Zr₀.₇Ta₀.₃O₂.₁₅ and Si₃Ge(001), with two interfaces", "formula": "Ta10Zr24Ge24O89Si64", "method": "A stack is periodic, with two abrupt interfaces on Si₃Ge(001), and has no native oxide, interlayer, hydrogen or fixed charge. The insulator has just enough extra anions to take the electrons of the faces' cut bonds. The channel is an unstrained, ordered cell of eight atoms, and not a random alloy. The insulator was melted and quenched between the faces by the learned potential PET-MAD, with every mass set to 25 u, under restraints that keep the channel whole, its back bonds free of anions, the anions apart and the film unpolarised. Then r²SCAN relaxed it for up to about eight steps at one k-point, with the channel's inner planes held, and lined up the two sides by the potentials at their atoms. The insulator's edges are medians over 6 cells of the glass alone, which PET-MAD quenched and r²SCAN relaxed. They are from PBE0 with 1/ε∞ of exact exchange, in one snapshot of PET-MAD's zero-point and 300 K vibrations. The channel's edges are HSE06's at r²SCAN's lattice, with the valence edge raised as spin–orbit coupling raises r²SCAN's. The code is our DFT code, but for the channel's lattice and spin–orbit shift and the glass's ε∞, which are VASP's.", "check_against_measurements": {"summary": "This method failed its check, against internal photoemission from one group on 12 channels and photoemission from seven groups on silicon. Between channels, a change in the insulator's conduction edge over the channel's valence edge was 0.68 eV off (root mean square), where 0.5 was allowed and predicting no change gives 0.70. A change of insulator was 0.69 eV off for electrons, against 0.64, and 0.87 for holes, against 0.92. Without silica, both were about twice as far off as predicting no change. Against internal photoemission, the conduction edges of insulators other than silica lay 0.5 eV too low on silicon, on average, and 0.5 eV too high on germanium. Barriers for holes were 0.7 eV too high on average, and Al₂O₃'s and HfO₂'s on silicon 0.9 to 2.3 eV too high. Nine of the alloy channels weren't compared, SiGe among them. The channel's gap, which the barrier for electrons subtracts, is unchecked, as are the density, the permittivity and the bonds.", "properties": {}}, "caveats": ["The potential feels no long-range field, and it sets where the ions near the interface end up, and so the interface's dipole. Melting eight pairs again in r²SCAN moved their mean barriers by up to 0.7 eV, and the standard errors leave that out.", "A stack has a gap if r²SCAN gives it over 0.3 eV at its one k-point. The others are averaged in, and the mean is unsound if they are the majority.", "By our own rule, a cell is partly crystallised if its cations' strongest Bragg peak is over half a perfect crystal's. Glassy ones have 0.15 to 0.4 of it, and some lie between.", "The hybrid's gaps of these glasses can miss those of real films by about 2 eV either way. Silica's is 9.9 eV against a measured 8.9 (Afanas'ev and Stesmans, 2000)."], "against_photoemission": "This very pair wasn't compared. In the check's ZrO₂ on Si, the insulator's conduction edge over the channel's valence edge is 0.57 eV below the median of 3 series of measurements (whose values span 1.0 eV), and the barrier for holes is 0.30 eV above the median of 3 series of measurements (whose values span 0.6 eV). This design may miss by another amount.", "this_stack": {"electron_barrier_ev": null, "hole_barrier_ev": null, "r2scan_gap_at_one_k_point_ev": 1.16}, "mean_of_all_stacks": {"electron_barrier_ev": null, "hole_barrier_ev": null, "percent_with_a_gap": 90.0}, "partly_crystallised": false, "strongest_bragg_peak_of_the_cations": 0.467, "mean_atom_of_the_channel_faces": {"bonds_to_insulator_anions": 2.0, "bonds_to_insulator_cations": 0.0, "bonds_along_the_face": 0.0, "share_with_under_four_bonds": 0.0}, "largest_force_left_ev_angstrom": 0.113, "quench_ps": 14.1, "structure_from_learned_potential": {"lattice_angstrom": [[10.99, 0.0, 0.0], [0.0, 10.99, 0.0], [0.0, 0.0, 30.691]], "sites_fractional": [["Si", 0.9991, 0.0079, 0.4386], ["Si", 0.2004, 0.2062, 0.4558], ["Si", 0.9796, 0.4882, 0.452], ["Si", 0.2819, 0.7749, 0.4474], ["Si", 0.4881, 0.9859, 0.4456], ["Si", 0.7716, 0.2861, 0.4512], ["Si", 0.4895, 0.514, 0.4541], ["Si", 0.8022, 0.8021, 0.4561], ["Ge", 0.1199, 0.369, 0.4088], ["Si", 0.3662, 0.128, 0.4078], ["Ge", 0.1305, 0.8731, 0.4026], ["Si", 0.3762, 0.6278, 0.4023], ["Ge", 0.6187, 0.385, 0.4087], ["Si", 0.8697, 0.14, 0.4024], ["Ge", 0.6374, 0.8736, 0.4068], ["Si", 0.8809, 0.6388, 0.4091], ["Si", 0.0004, 0.2541, 0.358], ["Ge", 0.2544, 0.0037, 0.3576], ["Si", 0.0021, 0.7477, 0.3589], ["Ge", 0.2472, 0.4977, 0.3601], ["Si", 0.4972, 0.2516, 0.3619], ["Ge", 0.7502, 0.0048, 0.3583], ["Si", 0.506, 0.7508, 0.3591], ["Ge", 0.7516, 0.5088, 0.3615], ["Si", 0.1236, 0.1264, 0.3133], ["Si", 0.3764, 0.3736, 0.3133], ["Si", 0.1236, 0.6264, 0.3133], ["Si", 0.3764, 0.8736, 0.3133], ["Si", 0.6236, 0.1264, 0.3133], ["Si", 0.8764, 0.3736, 0.3133], ["Si", 0.6236, 0.6264, 0.3133], ["Si", 0.8764, 0.8736, 0.3133], ["Si", 0.9986, 0.0014, 0.2696], ["Si", 0.2514, 0.2486, 0.2696], ["Si", 0.9986, 0.5014, 0.2696], ["Si", 0.2514, 0.7486, 0.2696], ["Si", 0.4986, 0.0014, 0.2696], ["Si", 0.7514, 0.2486, 0.2696], ["Si", 0.4986, 0.5014, 0.2696], ["Si", 0.7514, 0.7486, 0.2696], ["Ge", 0.1236, 0.3736, 0.2248], ["Si", 0.3764, 0.1264, 0.2248], ["Ge", 0.1236, 0.8736, 0.2248], ["Si", 0.3764, 0.6264, 0.2248], ["Ge", 0.6236, 0.3736, 0.2248], ["Si", 0.8764, 0.1264, 0.2248], ["Ge", 0.6236, 0.8736, 0.2248], ["Si", 0.8764, 0.6264, 0.2248], ["Si", 0.9986, 0.2486, 0.179], ["Ge", 0.2514, 0.0014, 0.179], ["Si", 0.9986, 0.7486, 0.179], ["Ge", 0.2514, 0.5014, 0.179], ["Si", 0.4986, 0.2486, 0.179], ["Ge", 0.7514, 0.0014, 0.179], ["Si", 0.4986, 0.7486, 0.179], ["Ge", 0.7514, 0.5014, 0.179], ["Si", 0.1236, 0.1264, 0.1343], ["Si", 0.3764, 0.3736, 0.1343], ["Si", 0.1236, 0.6264, 0.1343], ["Si", 0.3764, 0.8736, 0.1343], ["Si", 0.6236, 0.1264, 0.1343], ["Si", 0.8764, 0.3736, 0.1343], ["Si", 0.6236, 0.6264, 0.1343], ["Si", 0.8764, 0.8736, 0.1343], ["Si", 0.0055, 0.9964, 0.0882], ["Si", 0.2547, 0.2471, 0.0888], ["Si", 0.994, 0.5038, 0.0911], ["Si", 0.2501, 0.7551, 0.0887], ["Si", 0.4954, 0.003, 0.0899], ["Si", 0.7523, 0.2512, 0.0888], ["Si", 0.5001, 0.4958, 0.0905], ["Si", 0.7564, 0.7493, 0.0912], ["Ge", 0.114, 0.37, 0.0493], ["Si", 0.3781, 0.123, 0.0404], ["Ge", 0.1314, 0.8783, 0.0365], ["Si", 0.3797, 0.6264, 0.0488], ["Ge", 0.6189, 0.3703, 0.0416], ["Si", 0.8906, 0.1331, 0.0464], ["Ge", 0.6283, 0.8754, 0.0492], ["Si", 0.8867, 0.6387, 0.0441], ["Si", 0.0199, 0.2396, 0.9971], ["Ge", 0.2373, 0.0318, 0.9829], ["Si", 0.0287, 0.7303, 0.9918], ["Ge", 0.2272, 0.5158, 0.0086], ["Si", 0.5261, 0.2155, 0.9953], ["Ge", 0.7546, 0.012, 0.0045], ["Si", 0.5176, 0.7374, 0.0069], ["Ge", 0.7314, 0.534, 0.0038], ["O", 0.3428, 0.7329, 0.6547], ["O", 0.0329, 0.5428, 0.4977], ["Zr", 0.6428, 0.316, 0.8471], ["O", 0.718, 0.0232, 0.5583], ["O", 0.1467, 0.6674, 0.5995], ["O", 0.5521, 0.051, 0.4879], ["Zr", 0.2328, 0.8644, 0.6924], ["O", 0.4653, 0.2357, 0.9486], ["O", 0.2348, 0.07, 0.6933], ["O", 0.6193, 0.9462, 0.6343], ["Zr", 0.4983, 0.0619, 0.8052], ["O", 0.8138, 0.5406, 0.7117], ["O", 0.0851, 0.9566, 0.742], ["O", 0.5673, 0.1387, 0.8608], ["Zr", 0.7435, 0.8245, 0.567], ["Zr", 0.1312, 0.6656, 0.893], ["Ta", 0.3464, 0.3024, 0.8087], ["Zr", 0.0215, 0.7957, 0.6238], ["O", 0.6631, 0.7154, 0.6084], ["O", 0.0963, 0.0986, 0.4644], ["O", 0.9137, 0.1895, 0.6289], ["O", 0.625, 0.655, 0.9832], ["O", 0.6461, 0.1285, 0.9821], ["O", 0.7763, 0.5137, 0.9492], ["O", 0.9378, 0.6976, 0.5688], ["O", 0.9619, 0.7269, 0.7682], ["Zr", 0.1977, 0.077, 0.8617], ["O", 0.1207, 0.1469, 0.9775], ["Zr", 0.4453, 0.7292, 0.5199], ["O", 0.2017, 0.2002, 0.6061], ["O", 0.099, 0.1579, 0.808], ["O", 0.0302, 0.049, 0.8785], ["O", 0.3969, 0.8734, 0.464], ["O", 0.2494, 0.6969, 0.8366], ["Zr", 0.3823, 0.3818, 0.9188], ["O", 0.6388, 0.2727, 0.6904], ["O", 0.235, 0.2546, 0.5034], ["O", 0.451, 0.6842, 0.7971], ["O", 0.3482, 0.4932, 0.6889], ["O", 0.6269, 0.4776, 0.6448], ["O", 0.446, 0.9181, 0.7594], ["Zr", 0.7783, 0.0684, 0.6247], ["O", 0.3076, 0.4708, 0.7965], ["O", 0.2427, 0.7809, 0.9205], ["Ta", 0.5599, 0.3223, 0.6371], ["Ta", 0.3786, 0.5771, 0.8407], ["O", 0.1969, 0.9215, 0.8224], ["O", 0.8001, 0.9859, 0.9492], ["O", 0.371, 0.9792, 0.5929], ["O", 0.7854, 0.0299, 0.8703], ["Zr", 0.8875, 0.4055, 0.9075], ["O", 0.2522, 0.286, 0.7513], ["O", 0.5495, 0.8484, 0.5503], ["O", 0.8741, 0.3873, 0.4647], ["Zr", 0.0567, 0.2974, 0.6262], ["O", 0.4221, 0.9218, 0.845], ["O", 0.7154, 0.242, 0.4988], ["O", 0.4085, 0.6708, 0.5786], ["O", 0.2812, 0.0195, 0.9257], ["Zr", 0.7438, 0.1856, 0.7355], ["O", 0.4675, 0.217, 0.5475], ["O", 0.2767, 0.5283, 0.8893], ["O", 0.9146, 0.9529, 0.8077], ["O", 0.2862, 0.2628, 0.8666], ["Zr", 0.4703, 0.8355, 0.6157], ["O", 0.1247, 0.62, 0.9794], ["Ta", 0.0433, 0.8582, 0.7939], ["Zr", 0.647, 0.6026, 0.9075], ["O", 0.9237, 0.1676, 0.751], ["O", 0.2301, 0.7811, 0.7536], ["O", 0.7551, 0.0464, 0.6899], ["O", 0.3272, 0.1196, 0.8036], ["O", 0.4684, 0.4127, 0.8512], ["O", 0.7574, 0.7552, 0.8955], ["O", 0.4397, 0.8113, 0.9726], ["Zr", 0.7114, 0.6321, 0.6677], ["O", 0.4145, 0.9424, 0.6734], ["O", 0.55, 0.626, 0.4819], ["O", 0.1022, 0.5163, 0.7366], ["O", 0.4288, 0.1984, 0.6484], ["O", 0.7609, 0.7697, 0.5048], ["O", 0.4847, 0.6838, 0.8832], ["Zr", 0.1096, 0.142, 0.7409], ["O", 0.9466, 0.3138, 0.9612], ["O", 0.0963, 0.7395, 0.6822], ["O", 0.7135, 0.2606, 0.9054], ["O", 0.2681, 0.7156, 0.4956], ["Ta", 0.209, 0.4162, 0.7091], ["O", 0.4206, 0.4095, 0.6046], ["Zr", 0.4051, 0.8514, 0.9099], ["O", 0.6283, 0.0558, 0.7567], ["Ta", 0.6703, 0.0856, 0.9121], ["O", 0.2822, 0.4155, 0.9697], ["O", 0.1547, 0.4549, 0.649], ["O", 0.882, 0.7064, 0.6589], ["Ta", 0.3451, 0.82, 0.7965], ["O", 0.9846, 0.7824, 0.945], ["O", 0.8756, 0.9167, 0.6065], ["Zr", 0.5866, 0.9391, 0.7024], ["Zr", 0.3048, 0.5655, 0.6251], ["O", 0.0184, 0.7817, 0.8565], ["O", 0.5234, 0.481, 0.9314], ["O", 0.2173, 0.4808, 0.5623], ["Ta", 0.6151, 0.1456, 0.5342], ["O", 0.7499, 0.2355, 0.8021], ["O", 0.0903, 0.2773, 0.692], ["O", 0.0077, 0.5315, 0.8992], ["O", 0.5075, 0.2603, 0.7925], ["Ta", 0.0513, 0.5653, 0.5594], ["Zr", 0.342, 0.3555, 0.5422], ["Zr", 0.8868, 0.8733, 0.8942], ["O", 0.1522, 0.926, 0.635], ["Ta", 0.3064, 0.0859, 0.6356], ["O", 0.93, 0.2929, 0.8603], ["Zr", 0.9183, 0.1431, 0.827], ["Zr", 0.969, 0.6306, 0.7151], ["O", 0.7228, 0.4793, 0.8661], ["O", 0.6573, 0.222, 0.599], ["O", 0.5531, 0.9686, 0.9201], ["O", 0.9801, 0.434, 0.5867], ["O", 0.6259, 0.767, 0.7009], ["O", 0.9046, 0.9129, 0.4636], ["O", 0.4173, 0.4381, 0.4918]]}, "structure_after_r2scan": {"lattice_angstrom": [[10.99, 0.0, 0.0], [0.0, 10.99, 0.0], [0.0, 0.0, 30.691]], "sites_fractional": [["Si", 0.9952, 0.0044, 0.437], ["Si", 0.1981, 0.2, 0.4536], ["Si", 0.9751, 0.4822, 0.4502], ["Si", 0.2772, 0.7711, 0.4455], ["Si", 0.4831, 0.9795, 0.4445], ["Si", 0.7706, 0.2783, 0.4489], ["Si", 0.4864, 0.5129, 0.4514], ["Si", 0.7983, 0.799, 0.4544], ["Ge", 0.119, 0.3662, 0.4086], ["Si", 0.3642, 0.1245, 0.4074], ["Ge", 0.1268, 0.8705, 0.4016], ["Si", 0.3737, 0.6265, 0.4007], ["Ge", 0.6166, 0.3809, 0.4085], ["Si", 0.8686, 0.137, 0.4007], ["Ge", 0.6345, 0.8716, 0.4061], ["Si", 0.8794, 0.6366, 0.4087], ["Si", 0.9996, 0.2528, 0.3573], ["Ge", 0.2527, 0.0013, 0.357], ["Si", 0.9999, 0.7453, 0.358], ["Ge", 0.2456, 0.4954, 0.3592], ["Si", 0.4951, 0.2494, 0.3613], ["Ge", 0.7486, 0.0026, 0.3574], ["Si", 0.5045, 0.7492, 0.3583], ["Ge", 0.7504, 0.5067, 0.3612], ["Si", 0.1236, 0.1264, 0.3133], ["Si", 0.3764, 0.3736, 0.3133], ["Si", 0.1236, 0.6264, 0.3133], ["Si", 0.3764, 0.8736, 0.3133], ["Si", 0.6236, 0.1264, 0.3133], ["Si", 0.8764, 0.3736, 0.3133], ["Si", 0.6236, 0.6264, 0.3133], ["Si", 0.8764, 0.8736, 0.3133], ["Si", 0.9986, 0.0014, 0.2696], ["Si", 0.2514, 0.2486, 0.2696], ["Si", 0.9986, 0.5014, 0.2696], ["Si", 0.2514, 0.7486, 0.2696], ["Si", 0.4986, 0.0014, 0.2696], ["Si", 0.7514, 0.2486, 0.2696], ["Si", 0.4986, 0.5014, 0.2696], ["Si", 0.7514, 0.7486, 0.2696], ["Ge", 0.1236, 0.3736, 0.2248], ["Si", 0.3764, 0.1264, 0.2248], ["Ge", 0.1236, 0.8736, 0.2248], ["Si", 0.3764, 0.6264, 0.2248], ["Ge", 0.6236, 0.3736, 0.2248], ["Si", 0.8764, 0.1264, 0.2248], ["Ge", 0.6236, 0.8736, 0.2248], ["Si", 0.8764, 0.6264, 0.2248], ["Si", 0.9986, 0.2486, 0.179], ["Ge", 0.2514, 0.0014, 0.179], ["Si", 0.9986, 0.7486, 0.179], ["Ge", 0.2514, 0.5014, 0.179], ["Si", 0.4986, 0.2486, 0.179], ["Ge", 0.7514, 0.0014, 0.179], ["Si", 0.4986, 0.7486, 0.179], ["Ge", 0.7514, 0.5014, 0.179], ["Si", 0.1236, 0.1264, 0.1343], ["Si", 0.3764, 0.3736, 0.1343], ["Si", 0.1236, 0.6264, 0.1343], ["Si", 0.3764, 0.8736, 0.1343], ["Si", 0.6236, 0.1264, 0.1343], ["Si", 0.8764, 0.3736, 0.1343], ["Si", 0.6236, 0.6264, 0.1343], ["Si", 0.8764, 0.8736, 0.1343], ["Si", 0.0055, 0.9954, 0.0883], ["Si", 0.2531, 0.2478, 0.089], ["Si", 0.9938, 0.5026, 0.0914], ["Si", 0.2501, 0.7545, 0.0886], ["Si", 0.4959, 0.0013, 0.0899], ["Si", 0.7512, 0.251, 0.0889], ["Si", 0.4997, 0.4944, 0.0905], ["Si", 0.756, 0.7494, 0.091], ["Ge", 0.1118, 0.3696, 0.0488], ["Si", 0.3768, 0.1224, 0.041], ["Ge", 0.1299, 0.8757, 0.036], ["Si", 0.3778, 0.6237, 0.0489], ["Ge", 0.6182, 0.3693, 0.0409], ["Si", 0.8879, 0.1305, 0.0467], ["Ge", 0.626, 0.8724, 0.0484], ["Si", 0.8845, 0.6353, 0.0439], ["Si", 0.0162, 0.2362, 0.9978], ["Ge", 0.235, 0.0313, 0.9844], ["Si", 0.0262, 0.7258, 0.9926], ["Ge", 0.2262, 0.5147, 0.0084], ["Si", 0.5236, 0.2137, 0.9962], ["Ge", 0.7515, 0.0098, 0.0056], ["Si", 0.5158, 0.7323, 0.0069], ["Ge", 0.7307, 0.5306, 0.0038], ["O", 0.3267, 0.712, 0.6533], ["O", 0.0273, 0.5346, 0.4964], ["Zr", 0.6336, 0.3082, 0.8461], ["O", 0.7081, 0.0076, 0.5587], ["O", 0.1312, 0.6466, 0.5998], ["O", 0.5484, 0.0366, 0.488], ["Zr", 0.2188, 0.8424, 0.6913], ["O", 0.4627, 0.229, 0.9489], ["O", 0.2226, 0.0467, 0.6931], ["O", 0.6031, 0.9347, 0.6352], ["Zr", 0.4889, 0.0507, 0.8063], ["O", 0.7922, 0.5278, 0.7147], ["O", 0.0709, 0.9376, 0.7431], ["O", 0.5609, 0.1312, 0.8608], ["Zr", 0.7305, 0.8082, 0.5661], ["Zr", 0.1235, 0.6561, 0.8943], ["Ta", 0.334, 0.2905, 0.8088], ["Zr", 0.0052, 0.7745, 0.6238], ["O", 0.6453, 0.7029, 0.6094], ["O", 0.0925, 0.0946, 0.4628], ["O", 0.8978, 0.1713, 0.63], ["O", 0.6215, 0.6487, 0.9827], ["O", 0.6424, 0.125, 0.9827], ["O", 0.7706, 0.5057, 0.9487], ["O", 0.9222, 0.6756, 0.5694], ["O", 0.9521, 0.7127, 0.7692], ["Zr", 0.1911, 0.0615, 0.8622], ["O", 0.1186, 0.1456, 0.9778], ["Zr", 0.4339, 0.7165, 0.5193], ["O", 0.1827, 0.1703, 0.6059], ["O", 0.0883, 0.1404, 0.808], ["O", 0.023, 0.0317, 0.8782], ["O", 0.3906, 0.8683, 0.4619], ["O", 0.2373, 0.683, 0.836], ["Zr", 0.3746, 0.372, 0.9192], ["O", 0.624, 0.2502, 0.6891], ["O", 0.2329, 0.2458, 0.5018], ["O", 0.4413, 0.6735, 0.7982], ["O", 0.3327, 0.4703, 0.6867], ["O", 0.6151, 0.4572, 0.6437], ["O", 0.4359, 0.9081, 0.7605], ["Zr", 0.7633, 0.0488, 0.6256], ["O", 0.295, 0.4593, 0.7976], ["O", 0.2349, 0.7777, 0.9184], ["Ta", 0.5465, 0.3024, 0.6361], ["Ta", 0.3685, 0.5661, 0.8409], ["O", 0.1852, 0.9066, 0.821], ["O", 0.7928, 0.9805, 0.9499], ["O", 0.3568, 0.9532, 0.5928], ["O", 0.7788, 0.025, 0.8717], ["Zr", 0.8798, 0.3953, 0.9073], ["O", 0.2386, 0.2712, 0.7517], ["O", 0.54, 0.8324, 0.5507], ["O", 0.87, 0.3815, 0.4631], ["Zr", 0.0432, 0.2746, 0.6245], ["O", 0.4083, 0.9133, 0.8456], ["O", 0.7196, 0.2247, 0.4963], ["O", 0.397, 0.6512, 0.5775], ["O", 0.2741, 0.014, 0.9267], ["Zr", 0.7338, 0.1687, 0.7351], ["O", 0.4702, 0.2165, 0.5419], ["O", 0.2692, 0.5207, 0.8905], ["O", 0.8951, 0.9392, 0.8083], ["O", 0.2743, 0.2523, 0.8666], ["Zr", 0.4612, 0.8133, 0.6166], ["O", 0.1229, 0.6171, 0.978], ["Ta", 0.0254, 0.8457, 0.7963], ["Zr", 0.6398, 0.5953, 0.9077], ["O", 0.9138, 0.1496, 0.7513], ["O", 0.2296, 0.7629, 0.7515], ["O", 0.7443, 0.0254, 0.6913], ["O", 0.3167, 0.1071, 0.8049], ["O", 0.4567, 0.4007, 0.8511], ["O", 0.7483, 0.7499, 0.8959], ["O", 0.4349, 0.8022, 0.9723], ["Zr", 0.6941, 0.6134, 0.6681], ["O", 0.4003, 0.9194, 0.6733], ["O", 0.546, 0.6214, 0.4814], ["O", 0.0835, 0.4956, 0.7344], ["O", 0.4146, 0.1769, 0.6453], ["O", 0.7565, 0.7658, 0.5033], ["O", 0.4768, 0.6757, 0.8834], ["Zr", 0.0987, 0.1213, 0.7411], ["O", 0.9415, 0.306, 0.9607], ["O", 0.0776, 0.7213, 0.6827], ["O", 0.7038, 0.2554, 0.9049], ["O", 0.2601, 0.7114, 0.4935], ["Ta", 0.1924, 0.3955, 0.7075], ["O", 0.4096, 0.392, 0.6028], ["Zr", 0.4002, 0.8421, 0.9103], ["O", 0.618, 0.0423, 0.7577], ["Ta", 0.6626, 0.081, 0.913], ["O", 0.2777, 0.4099, 0.97], ["O", 0.1395, 0.4319, 0.647], ["O", 0.8654, 0.6817, 0.659], ["Ta", 0.333, 0.808, 0.7963], ["O", 0.9778, 0.7767, 0.9461], ["O", 0.8585, 0.8957, 0.6076], ["Zr", 0.5722, 0.9238, 0.7033], ["Zr", 0.2905, 0.5455, 0.6233], ["O", 0.008, 0.7714, 0.8577], ["O", 0.5148, 0.4733, 0.9303], ["O", 0.2079, 0.4662, 0.5608], ["Ta", 0.6146, 0.1352, 0.5322], ["O", 0.7403, 0.2254, 0.8012], ["O", 0.0819, 0.2539, 0.6907], ["O", 0.9999, 0.5212, 0.8988], ["O", 0.4951, 0.2486, 0.7923], ["Ta", 0.0387, 0.5456, 0.5586], ["Zr", 0.3394, 0.3502, 0.5383], ["Zr", 0.8789, 0.8674, 0.896], ["O", 0.1374, 0.904, 0.6341], ["Ta", 0.2921, 0.061, 0.6348], ["O", 0.9219, 0.2809, 0.8601], ["Zr", 0.9083, 0.132, 0.827], ["Zr", 0.9508, 0.6132, 0.7165], ["O", 0.7133, 0.4708, 0.8658], ["O", 0.6469, 0.2066, 0.5982], ["O", 0.5451, 0.964, 0.9201], ["O", 0.9698, 0.4094, 0.5833], ["O", 0.6063, 0.7507, 0.6994], ["O", 0.8997, 0.9108, 0.4621], ["O", 0.4072, 0.4376, 0.4877]]}, "definitions": "The barrier for holes is the channel's valence edge less the insulator's, and that for electrons is the insulator's conduction edge less the channel's. By our own rule, the glass's valence edge passes over one filled level for every 20 anions, which in oxides usually puts it 0.2 to 0.7 eV under the highest, and with nitrogen can put it further. Its conduction edge passes over up to as many empty levels that are spread over fewer than ten atoms.", "notes_on_the_results": {"why_null": "On silicon, melts by this potential put the conduction edges of Al₂O₃, AlN and ZrO₂ 0.9 to 1.7 eV below those from internal photoemission. Si₃Ge wasn't compared, but its faces are mostly silicon, so its barriers are left null too where the cations are mostly Al or mostly Zr."}, "run_times": ["r²SCAN and HSE06 on the channel's crystal in our DFT code (8 atoms): 120 s on 16 vCPUs (Intel Xeon).", "melt, quench and vibrations of the glass with PET-MAD, 6 runs (104 atoms): 2,234 to 3,612 s each on 4 vCPUs (AMD EPYC).", "r²SCAN relaxation of the glass in our DFT code, 6 runs (104 atoms): 154 to 640 s each on 16 vCPUs (AMD EPYC, Intel Xeon).", "levels of the glass in our DFT code, once with HSE06 and twice with dielectric-dependent PBE0, 6 runs (104 atoms): 223 to 588 s each on 16 vCPUs (AMD EPYC, Intel Xeon).", "melt and quench of the insulator on the channel with PET-MAD, 10 runs (211 atoms): 660 to 1,141 s each on 16 vCPUs (AMD EPYC, Intel Xeon).", "r²SCAN relaxation of the stack in our DFT code, 10 runs (211 atoms): 143 to 467 s each on 16 vCPUs (Intel Xeon)."]}